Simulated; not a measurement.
{"formula": "AgAlSnTe4", "space_group": "I-4", "property": "dielectric response", "method": {"name": "r²SCAN perturbation theory for the field, and r²SCAN+rVV10 finite displacements for the vibrations, at 0 K", "program": "dft", "known_error": "In our tests against measurements, in r²SCAN, electronic permittivities over 5, in transition metals' compounds, were typically 16% too high (12 crystals), and static ones under 20 in those compounds were 13% off (10, mostly measured at room temperature)."}, "notes": ["In our tests on crystals that have gaps under 1.5 eV and no Pb or Bi, the electronic permittivity was up to 40% off.", "The indices and the reflectance, at normal incidence, hold well below the gap and above the vibrations, and the polarisability is by Clausius and Mossotti's relation. A single permittivity is a mean over directions, and the single index and the reflectance follow from the mean electronic permittivity. The principal indices are listed lowest first, and the birefringence is their spread.", "Tensors have x along a and y in the plane of a and b, and a Born tensor is that of the atom at its site's listed position, with a row for each direction of the field.", "The listed frequencies are harmonic, at Γ and transverse, with each degenerate set given once. Stability away from Γ wasn't calculated.", "The static permittivity is for a cell that keeps its shape, so it leaves out any part from a piezoelectric strain.", "The values leave out spin–orbit coupling.", "The remaining notes are on the crystal's structure and ground state.", "r²SCAN+rVV10 puts Cu's and Ag's filled d levels too high, so such a compound's gap is typically 0.6 to 1.1 eV too narrow, and can close.", "With spin–orbit coupling a gap in r²SCAN+rVV10 is usually too narrow, so it needn't be nearer the real one than the gap without."], "caution": "Some of these results are doubtful; see the notes after them.", "values": {"static_permittivity": 11.9, "electronic_permittivity": 9.63, "ionic_permittivity": 2.31, "refractive_index": 3.1, "principal_refractive_indices": [3.092, 3.092, 3.128], "birefringence": 0.036, "reflectance_below_the_gap": 0.263, "electronic_polarisability_Å3_per_formula_unit": 40.9, "static_permittivity_tensor": [[11.5, 0, 0], [0, 11.5, 0], [0, 0, 12.7]], "electronic_permittivity_tensor": [[9.56, 0, 0], [0, 9.56, 0], [0, 0, 9.78]], "born_charges_e": [{"site": "Ag", "mean": 1.02, "tensor": [[1.03, 0, 0], [0, 1.03, 0], [0, 0, 1.0]]}, {"site": "Al", "mean": 2.42, "tensor": [[2.37, -0.71, 0], [0.71, 2.37, 0], [0, 0, 2.52]]}, {"site": "Sn", "mean": 2.76, "tensor": [[2.61, 0.44, 0], [-0.44, 2.61, 0], [0, 0, 3.05]]}, {"site": "Te", "mean": -1.55, "tensor": [[-1.9, -0.04, -0.43], [-0.17, -1.1, 0.33], [-0.37, 0.73, -1.64]]}], "infrared_active_frequencies_cm-1": [43, 58, 68, 94, 121, 129, 180, 192, 260, 315], "permittivity_that_each_adds": [0.21, 0.22, 0.16, 0.01, 0.2, 0.3, 0.39, 0.21, 0.25, 0.37], "other_optical_frequencies_cm-1": [97, 126, 141], "highest_polar_longitudinal_frequency_cm-1": 324}, "structure": {"cell": {"a": 6.252, "c": 11.812}, "sites": [["Ag", "2a", 0, 0, 0], ["Al", "2c", 0, 0.5, 0.25], ["Sn", "2b", 0, 0, 0.5], ["Te", "8g", 0.2382, 0.2608, 0.6424]], "relaxed_in": "r²SCAN+rVV10", "starting_structure": "a calculated one, made by putting other elements into a structure from the Materials Project or the Crystallography Open Database and relaxing it with the learned potential PET-OMat"}, "ground_state": {"method": "r²SCAN+rVV10", "program": "dft", "energy_above_hull_meV_per_atom": 8, "magnetic_order": "none"}, "notes_on_the_results": {"notes": ["The least direct gap is only 1.21 eV in r²SCAN+rVV10, whose gaps are usually too narrow, so the electronic permittivity and the figures that grow with it may be too large. In our tests r²SCAN's ε∞ was 7% above measurement in GaAs, but 29% in Cu₂O, whose band edge has d states.", "Of the 2.31 that the ions add to the mean permittivity, 0.39 comes from the vibration at 180 cm⁻¹ (kinetic energy 55% Sn and 45% Te), 0.37 from that at 315 cm⁻¹ (89% Al and 11% Te) and 0.30 from that at 129 cm⁻¹ (50% Te and 43% Ag). The lowest vibration that adds 0.1 or more is at 43 cm⁻¹ (62% Te and 33% Ag), and adds 0.21. The polar vibrations' mean frequency, weighted by what each adds and taken over inverse squares, is 92 cm⁻¹.", "The lowest optical vibration's kinetic energy is 62% Te and 33% Ag, and the highest one's 89% Al and 11% Te."]}, "run_times": {"this_property": ["r²SCAN+rVV10 finite-difference Γ-point phonons with their ground state (7 atoms, 5×5×5 k-mesh): 68 s on 16 vCPUs (AMD EPYC).", "r²SCAN DFPT permittivity and Born charges with their ground state (7 atoms, 5×5×5 k-mesh, 7×7×7 k-mesh for the density and further k-points of its own for the field's response): 50 s on 16 vCPUs (AMD EPYC).", "Together these used 31 vCPU-minutes."]}}